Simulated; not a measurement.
{"formula": "Ag3PO4", "space_group": "I-42m", "property": "spin–orbit splittings at the band edges", "method": {"name": "r²SCAN with spin–orbit coupling", "program": "dft", "known_error": "In our tests on 11 semiconductors with no atom heavier than tellurium, r²SCAN's split-off energies were typically 5% under the measured ones (in Carrier and Wei, arXiv:cond-mat/0403409), while its gaps are usually too narrow, and its spin splittings have had only one test against measurement (Sakano et al., arXiv:1205.3005)."}, "notes": ["The bands, and so the gap, were made self-consistent with spin–orbit coupling, with no atom moved.", "Coordinates of k are in the reciprocal axes of the conventional cell.", "The remaining notes are on the crystal's structure and ground state.", "r²SCAN puts Cu's and Ag's filled d levels too high, so such a compound's gap is typically 0.8 to 1.5 eV too narrow, and can close."], "caution": "The crystal's structure or ground state is in some doubt; see the notes after the results.", "structure": {"cell": {"a": 4.874, "c": 9.634}, "sites": [["Ag", "2a", 0, 0, 0], ["Ag", "4d", 0, 0.5, 0.25], ["P", "2b", 0, 0, 0.5], ["O", "8i", 0.1831, 0.1831, 0.4074]], "relaxed_in": "r²SCAN", "starting_structure": "a calculated one from the Open Quantum Materials Database"}, "values": {"r²SCAN_gap_without_the_coupling_eV": 0.45, "r²SCAN_gap_with_the_coupling_eV": 0.42, "valence_top_at": "near k = (0.53, 0, 0)", "conduction_bottom_at": "Γ", "valence_spin_splitting_meV": 38, "conduction_spin_splitting_meV": 0, "conduction_spin_splitting_coefficient_α_eV_Å": "under 0.05"}, "ground_state": {"method": "r²SCAN", "program": "dft", "energy_above_hull_meV_per_atom": 35, "magnetic_order": "none"}, "notes_on_the_results": {"notes": ["Without the coupling, neither edge is a threefold level that lies clear of the other bands, so no split-off energy is given.", "Spins at the valence edge: the band's two branches lie 38 meV apart. The edge is a valley away from the k-points at which time reversal makes them meet, so it has no linear coefficient. Of such points the band comes nearest to the edge at the zone-boundary point k = (0.5, 0, 0.5), 93 meV lower, near which its branches part by 2αk, with α of 0.15 eV Å roughly along [0 0 1] and 0.05 across it.", "Spins at the conduction edge: the band's two branches lie within 1 meV of each other. Near Γ they have no splitting that is linear in k, or one with a coefficient under 0.05 eV Å. The fit gives about 0.005, which is too small to be resolved here.", "The remaining notes are on the crystal's structure and ground state.", "The crystal lies 35 meV per atom above another structure of this formula, one built by analogy with a form of Ag₃VO₄, in space group C2/c.", "Another structure of this formula, a measured one (COD 1007043) in space group P-43n, lies 23 meV per atom below the crystal."]}, "run_times": {"this_property": ["r²SCAN+SOC single point with band energies (8 atoms, 128 k-points, with a search for the band edges over many further k-points): 14 s on 16 vCPUs (AMD EPYC)."]}}